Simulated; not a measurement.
{"formula": "Cs3Sc3PaSe8", "space_group": "R-3m", "property": "refractive index and optical absorption", "method": {"name": "r²SCAN+rVV10 by independent particles, moved to HSE06's gap, without excitons, local fields, phonons or spin–orbit coupling", "program": "dft", "known_error": "In our test on PbTe, whose gap spin–orbit coupling nearly closes, this method falsely made it a solar cell of 28% efficiency."}, "notes": ["Spin–orbit coupling, which is left out, splits a partly filled f shell, and may change the gap and this spectrum markedly.", "The onsets share the error of HSE06's gap. We have no test on such magnets, and in our tests on four magnetic dioxides of actinides HSE06 missed the measured gap by 0.3 eV on average.", "The remaining notes are on the crystal's structure and ground state.", "Few compounds of Pa have been made, so a missing competing phase is likelier than usual.", "A partly filled 5f shell has several states in r²SCAN, and a calculation can end in one that is up to 0.1 eV per atom above the lowest, with another gap and another ranking of the magnetic orders.", "r²SCAN puts the filled 5f levels of protactinium too high and the empty ones too low, so the real gap may be much wider than r²SCAN's.", "The ground state's band edges weren't searched for again with spin–orbit coupling, so its gap with that may be too wide. The ground state's two gaps alone don't show whether spin–orbit coupling has inverted the bands.", "With spin–orbit coupling a gap in r²SCAN+rVV10 is usually too narrow, unless the bands are inverted, so it needn't be nearer the real one than the gap without.", "r²SCAN+rVV10 can choose the wrong magnetic order, or give one to a crystal that really has none."], "caution": "Some of these results are doubtful; see the notes after them.", "values": {"refractive_index_at_long_wavelengths": 2.28, "electronic_permittivity": 5.19, "refractive_index_at_589_nm": 2.38, "refractive_index_at_589_nm_by_polarisation": {"across c": 2.45, "along c": 2.24}, "birefringence_at_long_wavelengths": 0.155, "birefringence_at_589_nm": 0.227, "abbe_number": null, "onset_of_direct_absorption_at_1_per_μm_eV": 1.86, "onset_above_band_gap_eV": 0.22, "onset_of_direct_absorption_at_10_per_μm_eV": 3.98, "direct_absorption_at_589_nm_per_μm": 2.8, "efficiency_of_an_ideal_solar_cell_0.5_μm_thick_by_direct_absorption_percent": 18.0}, "structure": {"cell": {"a": 8.029, "c": 25.11}, "sites": [["Cs", "9d", 0.5, 0, 0.5], ["Sc", "9e", 0.5, 0, 0], ["Pa", "3a", 0, 0, 0], ["Se", "6c", 0, 0, 0.2748], ["Se", "18h", 0.1598, 0.8402, 0.6058]], "relaxed_in": "r²SCAN+rVV10", "starting_structure": "a calculated one from the Alexandria database"}, "ground_state": {"method": "r²SCAN+rVV10", "program": "dft", "energy_above_hull_meV_per_atom": 4, "magnetic_order": "antiferromagnetic", "kind_of_order_is_decided_in_this_method": false}, "notes_on_the_results": {"notes": ["Spin–orbit coupling takes much of r²SCAN+rVV10's gap, so this spectrum, which lacks it, may be far from the real one.", "Every transition is moved up by 1.37 eV, which makes the least direct gap 1.65 eV, as in HSE06. That is also its band gap, to within 0.02 eV.", "The transition across r²SCAN+rVV10's least direct gap is forbidden or nearly so: its Kane energy 2|p|²/m is under 0.01 eV. The first transition at that point whose mean Kane energy is 1 eV or more lies 2.28 eV higher.", "Some polarisation reaches 1 per μm at 1.85 eV, and each has done so by 3.50 eV. But they don't all reach it at once until 3.67 eV. By axis, it is first reached at 1.85 eV across c and 3.50 eV along c.", "Up to 9 eV, the mean ε₂, smoothed by 0.1 eV, has 5 peaks, of which the lowest in energy and the most prominent are 0.59 at 2.1 eV, 7.9 at 4.3 eV, 6.5 at 6.3 eV and 5.0 at 8.7 eV.", "Light of 589 nm lies above the direct gap, so the index there is the real part of a complex one, which we haven't tested and which can change fast with the wavelength. The mean index doesn't rise from 656 nm to 486, where it is 2.46 and 2.43, so it has no Abbe number.", "Sunlight (AM1.5G) offers 24.4 mA/cm² above the band gap of 1.64 eV, of which a film 500 nm thick on a mirror, with no reflection at its front, absorbs 14.8. With only the radiative loss of a perfect absorber with that gap, a film's efficiency would be 18.0%. That is as uncertain as the absorption near the edge.", "The shift exceeds the gap that it corrects, so the strength of the absorption near the edge is uncertain. Where that absorption is strong, the index is uncertain too, even at long wavelengths. In a magnet one shift for all transitions is crude, and those within an ion's own shell, which colour many such crystals, are missing. With Pa, spin–orbit coupling could lower the edge by anything from almost nothing to about 1.2 eV, and no value from this spectrum is corrected for that. If p, d or f levels of Pa form a band edge, spin–orbit coupling mixes them, which can brighten a weak or forbidden transition, though not one that parity forbids, and can shrink the spread between polarisations. r²SCAN+rVV10 misplaces the f levels of Pa, so the transitions from or to them are unreliable.", "The order of its spins splits polarisations that the given structure makes alike, so the spread of the onsets is unsure, and the birefringence may owe something to that order.", "The remaining notes are on the crystal's structure and ground state.", "The ground state's moments on protactinium are the spins alone, without the orbital moments that spin–orbit coupling brings. The real moments on protactinium, and their order, may be quite different, or they may vanish.", "The magnetic order is undecided, since the lowest states are too close to rank with confidence. The spins lie 8.0 Å or more apart and hardly couple, so they would be paramagnetic at all but the lowest temperatures."]}, "run_times": {"this_property": ["HSE06 single point with band energies, 2 runs (30 atoms, 9 k-points, bands at 6 k-points, spin-polarised): 18 to 22 min each on 32 vCPUs (Intel Xeon).", "PBEsol+U single point, 2 runs (30 atoms, 4 k-points, spin-polarised): 58 s to 2.5 min each on 4 vCPUs (Intel Xeon).", "PBEsol+U single point (30 atoms, 4 k-points, spin-polarised): 2.5 min on 16 vCPUs (Intel Xeon).", "PBEsol+U search for the lowest filling of the orbitals (30 atoms, 4 k-points, spin-polarised, light settings): 2.5 min on 4 vCPUs (Intel Xeon).", "r²SCAN+rVV10 single point with independent-particle optics, 2 runs (30 atoms, 64 k-points, spin-polarised): 3.3 min (1 k-point for the optics, 93 empty bands) and 3.0 h (216 empty bands, k·p interpolation between the k-points) on 16 vCPUs (Intel Xeon).", "Together these used 72 vCPU-hours."]}}